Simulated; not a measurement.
{"formula": "CrSi2", "space_group": "P6_222", "property": "surface energy and band edges", "of": {"face": "(1 0 -1 0)", "terminations": ["Cr, with 2 Si at 0.63 Å beneath it as cut", "2 Si, with Si at 0.63 Å beneath it as cut"]}, "method": {"name": "r²SCAN on a slab, with HSE06 for the band edges that are marked so", "program": "dft", "known_error": "In our tests on ten faces, ionisation energies were on average 0.4 eV off in HSE06 and 0.8 in r²SCAN, and up to 1.1 and 1.7 too low (MgO), and seven faces' affinities 0.3 and 0.4 eV off on average, and up to 0.9 and 1.2; the surface energy is untested."}, "notes": ["The slab has no spin, so any moment that Cr would take up at the face is left out.", "The band edges given are the crystal's own.", "Broken Si–Si bonds may be left dangling, and a face that rebonds can have a far lower energy and other band edges.", "The surface stress is rough: in our test on one face of a metal, it went from 0.8 to 1.9 N/m with the mesh and the thickness.", "The cut breaks 32.7 Cr–Si (2.45 to 2.52 Å), 25.4 Si–Si (2.45 to 2.52 Å) and 7.3 Cr–Cr (3.03 Å) bonds per nm², for the two new faces together.", "The slab's two sides differ, so its energy and stress are their means, and any pair of numbers is in the order of the terminations.", "The slab is bare and stoichiometric. A learned potential (PET-OMat) chose its cut and starting positions, from which r²SCAN relaxed it, with its middle held. A reconstruction may have been missed.", "The remaining notes are on the crystal's structure and ground state.", "A real form can lie above another if it is made at high pressure or temperature. DFT can also misrank two forms, as r²SCAN puts rutile above anatase, and hcp Co above bcc.", "r²SCAN puts the magnetic metals Cr, Fe and Co too low in energy beside many of their compounds, so one that has been made can seem unstable, most of all where that element is among its competing phases.", "In an intermetallic compound, boride, carbide or silicide of a transition metal, the gap in r²SCAN can be too wide as well as too narrow."], "caution": "Some of these results are doubtful; see the notes after them.", "structure": {"cell": {"a": 4.365, "c": 6.314}, "sites": [["Cr", "3c", 0.5, 0, 0], ["Si", "6i", 0.1661, 0.3322, 0]], "relaxed_in": "r²SCAN", "starting_structure": "a measured one from the Crystallography Open Database", "slab": {"atoms": 45, "thickness_A": 18.9, "surface_cell": {"a": 4.37, "b": 6.31, "gamma": 90.0}}}, "values": {"mean_surface_energy_J_per_m2": 2.56, "ionisation_energy_eV": [3.8, 4.55], "electron_affinity_eV": [3.22, 3.98], "ionisation_energy_hse06_eV": [3.99, 4.7], "electron_affinity_hse06_eV": [2.61, 3.32], "work_function_eV": [3.84, 4.6], "mean_tensile_surface_stress_averaged_over_directions_N_per_m": 3.2, "outer_atoms_move_out_from_slab_middle_A": [{"Cr": -0.19}, {"Si": 0.02}]}, "measured": ["Measured on CrSi2 (P6222): work function 3.7 eV.", "Measured on CrSi2 (P6222): work function 3.9 eV (approximate mid-value of reported values).", "Measured on CrSi2 (C40, P6222): work function 3.9 eV."], "ground_state": {"method": "r²SCAN", "program": "dft", "energy_above_hull_meV_per_atom": 21, "magnetic_order": "none"}, "notes_on_the_results": {"notes": ["The slab has no gap, because its faces have states of their own or charge passes between them. Moments or a larger reconstruction could open a gap and lower the energy.", "HSE06 was run on a mesh that is coarse for a slab with no gap, so its band edges are less sure.", "Another cut of this face gives 2.45 J/m², as the mean of its two sides.", "Another cut of this face gives 2.55 J/m².", "The remaining notes are on the crystal's structure and ground state.", "The crystal lies 21 meV per atom above another structure of this formula, one from the Materials Project in space group I4/mmm."]}, "run_times": {"this_property": ["The learned potential PET-OMat, first guess at the structure, which DFT may not use (9 atoms): 11 s on 4 vCPUs (Intel Xeon).", "The learned potential PET-OMat, screening and relaxations of candidate slabs, 3 runs (at most 128 atoms): from 44 s (1 face) to 2.4 min (14 faces) on 16 vCPUs, summing to 4.0 min.", "r²SCAN relaxation in a fixed cell, 21 runs (cell with vacuum): from 18 s (18 atoms, 36 k-points, 5 steps) to 27 min (108 atoms, 25 k-points, 5 steps) on 16 vCPUs, summing to 2.0 h.", "r²SCAN single point, 29 runs: from 11 s (36 atoms, 15 k-points, cell with vacuum) to 25 min (108 atoms, 56 k-points, cell with vacuum) on 16 vCPUs, summing to 1.9 h.", "r²SCAN single point, 9 runs: from 20 s (9 atoms, 315 k-points) to 4.2 min (9 atoms, 2,080 k-points) on 4 vCPUs, summing to 11 min.", "r²SCAN single point with band energies (27 atoms, 169 k-points, bands at 34 k-points, cell with vacuum): 57 s on 16 vCPUs (AMD EPYC).", "r²SCAN single point with band energies, 2 runs (9 atoms, bands at 1 k-point): 6 s (245 k-points) and 7 s (180 k-points) on 4 vCPUs (AMD EPYC).", "HSE06 single point with band energies (9 atoms, 180 k-points, bands at 2 k-points): 22 s on 16 vCPUs (AMD EPYC).", "HSE06 single point, 7 runs (cell with vacuum): from 72 s (18 atoms, 25 k-points) to 54 min (72 atoms, 9 k-points) on 16 vCPUs (AMD EPYC), summing to 2.6 h.", "HSE06 single point, with its SCF unconverged, 2 runs (cell with vacuum): 7.2 min (72 atoms, 9 k-points) and 13 min (54 atoms, 10 k-points) on 16 vCPUs (AMD EPYC).", "Together these used 111 vCPU-hours.", "These runs were for 7 cuts of its faces together."]}}